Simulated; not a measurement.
{"formula": "BaGeTeO6", "space_group": "P-6c2", "property": "surface energy and band edges", "of": {"face": "(1 0 -1 2)", "terminations": ["2 O, with Ge at 0.49 Å beneath it as cut", "2 O, with Te at 0.50 Å beneath it as cut"]}, "method": {"name": "r²SCAN on a slab", "program": "dft"}, "notes": ["The cut breaks 5.3 Ba–O (2.69 Å), 2.7 Ge–O (1.91 Å) and 2.7 Te–O (1.93 Å) bonds per nm², for the two new faces together.", "The slab's two sides differ, so its energy and stress are their means, and any pair of numbers is in the order of the terminations.", "The slab is bare and stoichiometric. A learned potential (PET-OMat) chose its cut.", "The values leave out spin–orbit coupling.", "The remaining notes are on the crystal's structure and ground state.", "The gap in r²SCAN is typically 20 to 30% too narrow, by our tests."], "caution": "Some of these results are doubtful; see the notes after them.", "values": {"mean_surface_energy_J_per_m2": null, "ionisation_energy_eV": null, "electron_affinity_eV": null}, "structure": {"cell": {"a": 5.109, "c": 11.669}, "sites": [["Ba", "2b", 0, 0, 0.25], ["Ge", "2c", "1/3", "2/3", 0], ["Te", "2e", "2/3", "1/3", 0], ["O", "12l", 0.0039, 0.3885, 0.093]], "relaxed_in": "r²SCAN", "starting_structure": "a calculated one from the Open Quantum Materials Database", "slab": {"atoms": 90, "thickness_A": 17.6, "surface_cell": {"a": 5.11, "b": 14.65, "gamma": 90.0}}}, "ground_state": {"method": "r²SCAN", "program": "dft", "energy_above_hull_meV_per_atom": 0, "magnetic_order": "none"}, "notes_on_the_results": {"notes": ["As cut, the slab has an electric field inside, from a polar cut or from charge that passes between its sides, and it wasn't relaxed. Another termination of this face needn't have one. Such a field tilts a slab's levels, and makes its energy depend on its thickness. So its figures are unreliable, and none is given as a value."], "on_the_method": {"known_error": "None applies, since it gives no value."}}, "run_times": {"this_property": ["The learned potential PET-OMat, first guess at the structure, which DFT may not use (18 atoms): 10 s on 4 vCPUs (AMD EPYC).", "The learned potential PET-OMat, screening and relaxations of candidate slabs, 4 runs (at most 128 atoms): from 75 s (1 face) to 7.5 min (13 faces) on 16 vCPUs (Intel Xeon), summing to 13 min.", "r²SCAN single point, 17 runs: from 34 s (54 atoms, 8 k-points, cell with vacuum) to 8.7 min (108 atoms, 44 k-points, cell with vacuum) on 16 vCPUs (AMD EPYC), summing to 55 min.", "r²SCAN single point, 7 runs: from 22 s (18 atoms, 48 k-points) to 70 s (36 atoms, 12 k-points, cell with vacuum) on 4 vCPUs, summing to 4.8 min.", "r²SCAN relaxation in a fixed cell (36 atoms, 8 k-points, cell with vacuum, 7 steps): 87 s on 4 vCPUs (Intel Xeon Platinum 8488C).", "r²SCAN relaxation in a fixed cell, 4 runs (cell with vacuum): from 41 s (72 atoms, 8 k-points, 2 steps) to 5.0 min (90 atoms, 24 k-points, 5 steps) on 16 vCPUs (AMD EPYC), summing to 9.2 min.", "r²SCAN single point with band energies, 2 runs (cell with vacuum): 2.8 min (72 atoms, 12 k-points, bands at 29 k-points) and 7.8 min (90 atoms, 55 k-points, bands at 22 k-points) on 16 vCPUs (AMD EPYC).", "r²SCAN single point with band energies (18 atoms, 32 k-points, bands at 1 k-point): 12 s on 4 vCPUs (AMD EPYC).", "HSE06 single point with band energies (18 atoms, 32 k-points, bands at 1 k-point): 29 s on 16 vCPUs (AMD EPYC).", "HSE06 single point, 2 runs (cell with vacuum): 7.4 min (36 atoms, 6 k-points) and 51 min (54 atoms, 8 k-points) on 16 vCPUs (AMD EPYC).", "Together these used 40 vCPU-hours.", "These runs were for 6 cuts of its faces together."]}}